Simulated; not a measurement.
{"formula": "Na2Sr3PaSe6", "space_group": "C2/m", "property": "magnetic ordering temperature, exchange couplings and magnons", "method": {"name": "r²SCAN+rVV10 fit to collinear orders' energies, with a classical Monte Carlo", "program": "The DFT code and UppASD 6.0.2", "known_error": "Our tests had too few crystals with such spins to give its error."}, "notes": ["These values belong to the calculated collinear order, which may well not be the real one, and another order would have others.", "The couplings are from the energies of collinear orders, with the relaxed crystal held. 10 runs were made, in cells of up to 24 atoms. The k-meshes have 30 to 32 points.", "The Curie–Weiss temperature is much rougher than an ordering temperature, and can have the wrong sign where couplings compete.", "With the same couplings, quantum spins S would have mean-field and Curie–Weiss temperatures (S + 1)/S times as large as these classical ones.", "The remaining notes are on the crystal's structure and ground state.", "Few compounds of Pa have been made, so a missing competing phase is likelier than usual.", "A partly filled 5f shell has several states in r²SCAN, and a calculation can end in one that is up to 0.1 eV per atom above the lowest, with another gap and another ranking of the magnetic orders.", "r²SCAN puts the filled 5f levels of protactinium too high and the empty ones too low, so the real gap may be much wider than r²SCAN's.", "With spin–orbit coupling a gap in r²SCAN+rVV10 is usually too narrow, so it needn't be nearer the real one than the gap without.", "r²SCAN+rVV10 can choose the wrong magnetic order, or give one to a crystal that really has none."], "caution": "Some of these results are doubtful; see the notes after them.", "structure": {"cell": {"a": 7.485, "b": 12.947, "c": 7.403, "beta": 109.6}, "sites": [["Na", "4g", 0, 0.1652, 0], ["Sr", "2c", 0, 0, 0.5], ["Sr", "4h", 0, 0.3289, 0.5], ["Pa", "2b", 0, 0.5, 0], ["Se", "4i", 0.2631, 0, 0.2371], ["Se", "8j", 0.2381, 0.3408, 0.237]], "relaxed_in": "r²SCAN+rVV10", "starting_structure": "a calculated one from the Alexandria database"}, "values": {"curie_temperature_K": null}, "ground_state": {"method": "r²SCAN+rVV10", "program": "dft", "energy_above_hull_meV_per_atom": 19, "magnetic_order": "ferromagnetic", "kind_of_order_is_decided_in_this_method": false}, "notes_on_the_results": {"notes": ["The fit is too poor for any of the figures below to be given as a value. Such a misfit comes from couplings of more than two spins, from orbitals that are filled differently in different orders, or from longer couplings than could be fitted.", "They are fitted to E = −Σ J e·e over pairs of unit vectors, so a positive J favours parallel spins. There are 4 couplings, out to 8.6 Å, which take in those of longer bonds. Of the couplings, 3 are too small to tell from none, and taken as none. The fit misses the energies by 0.10 meV per spin, where those energies span 0.32 meV per spin. The spins are Pa 1.0 μB, by the orders' net moments. Spin–orbit coupling is left out, and the functional describes the f moments of Pa badly, so what follows may be far from the truth.", "The chief couplings in meV, each with the first atom's number of such neighbours: Pa–Pa +0.09 (2 at 7.40 Å).", "All of one atom's couplings add up to: Pa +0.18 meV.", "In the model this order is stable against every small turn, so no spiral, canting or other order lies lower.", "In a classical Monte Carlo (UppASD) it orders at 0.02 K, against 0.71 K in mean field. Its couplings of over a twentieth of the strongest join the spins only into chains. The Monte Carlo's figure then rests on what little holds the order together, and on the shape of the sample that was simulated, so it isn't given as a value. Whether and where the real crystal orders would also depend on quantum fluctuations and on the anisotropy, which is left out. The Curie–Weiss temperature is +0.71 K for these classical spins.", "Magnons, by UppASD's linear spin-wave theory without anisotropy: their band is 0.73 meV wide, and some spins twist almost freely, at least in one direction, so no stiffness is given for the long waves.", "The remaining notes are on the crystal's structure and ground state.", "The ground state's moments on protactinium are the spins alone, without the orbital moments that spin–orbit coupling brings. The real moments on protactinium, and their order, may be quite different, or they may vanish.", "The magnetic order is undecided, since the lowest states are too close to rank with confidence. The spins lie 7.4 Å or more apart and hardly couple, so they would be paramagnetic at all but the lowest temperatures.", "The gap depends on the order: in r²SCAN+rVV10 and on the same k-points, another state, with opposed spins and no net moment, has a gap that is 0.07 eV wider."]}, "run_times": {"this_property": ["r²SCAN+rVV10 single point, 10 runs (24 atoms, spin-polarised): from 15 s to 70 s (both of those: 32 k-points) on 16 vCPUs, summing to 5.3 min.", "UppASD, classical Heisenberg Monte Carlo temperature scan with the model's ground state and spin waves (1 spin and 1 coupling per cell, supercells of some thousands of spins): 24 s on 16 vCPUs (AMD EPYC).", "Together these used 92 vCPU-minutes."]}}